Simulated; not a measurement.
{"series": "H₂ molecules in amorphous In–Ga–Zn oxides with Ga:Zn = 1:1", "what_changes": "In's share of the cations, and the rate of cooling where the members' names differ in it", "about": "These values are gathered from the members' own records, and the series may have further members that aren't given here. A pair of members is compared in the methods that have both. The methods disagree on it if two put it in opposite orders, each by more than any stated margin, and it's otherwise too close to tell if one is within that margin. Signs are counted likewise. A percentage is null where the mean size is within the margin. Agreement between methods doesn't show that they're right.", "quantities": [{"quantity": "the mean over sites of the formation energy at charge 0, where H₂ stays whole, in eV", "methods_and_checks": ["Plane-wave PAW DFT, in periodic amorphous cells of about 72 metal atoms that a learned potential quenched and r²SCAN relaxed. r²SCAN found the structures, and the hybrids are single points there. DD-PBE0 has 1/ε∞ of exact exchange, and HISS is a double range-separated hybrid. \"HSE06, relaxed\" is no single point, but has each structure converged again in HSE06. At each charge DFT relaxed starting structures about the site, and for a full shell that stayed there a learned potential proposed more. The lowest form at the site was taken, which needn't be the lowest in the cell. Where hops were searched, it then settled, step by step, into any lower minimum that it reaches with its electrons kept, either over less than 0.2 eV or, if that minimum is no hop away, by a way no higher than its lowest hop. Values are for the settled form unless they say otherwise. Only intact H₂ was searched, and a split pair may lie lower. Its turning is treated as a harmonic vibration, which is crude in a wide void. A formation energy has the Fermi level at the conduction edge, counts O from ½O₂ and H from ½H₂ at rest, and has Kumagai and Oba's correction for a charge's images. A level (q/q′) is the Fermi level at which those charges tie. Levels are counted from the same method's conduction edge in the perfect cell, with its atoms at rest, so a negative one is in the gap and a positive one in the band. A site that has no such form, as one that traps nothing, has no value. Two sites of a cell that give the same values, as where they lead to one form, count once. The methods share their sites, so they can agree on a difference that is only the sites' scatter, and the margin is only about one standard error of a difference. From each method's conduction edge, 29 levels lay on average 0.57 eV higher in r²SCAN than in the RPA with G₀W₀'s edge, and 0.40 higher in HSE06 (19 and 14% of G₀W₀'s gap). DD-PBE0's and HISS's differed from the RPA's by 2 and 5% of it (root mean squares), though their gaps are 17% wider. In a larger sample r²SCAN's offset from the RPA was about 60% greater in Ga₂O₃ than in In-rich films, and HSE06's 35% (from seven and eight levels), so both probably understate a fall in levels with Ga. Shallow forms may ionise in a larger cell, and are commonest in films with little Ga. We found no measured energy of H₂ in such a film, so that is unchecked. In crystalline ZnO, r²SCAN's harmonic H–H stretch was 1.4% under the one that measured lines imply."], "members": [{"member": "In:Ga:Zn = 0:1:1, cooled at 10 K/ps", "note": "Over 8 of 8 sites, with a standard error of about 0.04.", "r²SCAN": 0.12, "HSE06": 0.23, "DD-PBE0": 0.21, "HISS": 0.17, "HSE06, relaxed": 0.23}, {"member": "In:Ga:Zn = 1:1:1, cooled at 10 K/ps", "note": "Over 8 of 8 sites, with a standard error of about 0.03.", "r²SCAN": 0.09, "HSE06": 0.2, "DD-PBE0": 0.18, "HISS": 0.14, "HSE06, relaxed": 0.2}, {"member": "In:Ga:Zn = 2:1:1, cooled at 10 K/ps", "note": "Over 7 of 8 sites, with a standard error of about 0.06.", "r²SCAN": 0.15, "HSE06": 0.25, "DD-PBE0": 0.24, "HISS": 0.18, "HSE06, relaxed": 0.26}, {"member": "In:Ga:Zn = 3:1:1, cooled at 10 K/ps", "note": "Over 8 of 8 sites, with a standard error of about 0.03.", "r²SCAN": 0.11, "HSE06": 0.21, "DD-PBE0": 0.2, "HISS": 0.16, "HSE06, relaxed": 0.21}, {"member": "In:Ga:Zn = 4:1:1, cooled at 10 K/ps", "note": "Over 5 of 7 sites, with a standard error of about 0.07.", "r²SCAN": 0.16, "HSE06": 0.26, "DD-PBE0": 0.25, "HISS": 0.2, "HSE06, relaxed": 0.26}, {"member": "In:Ga:Zn = 10:1:1, cooled at 30 K/ps", "note": "Over 5 of 7 sites, with a standard error of about 0.07.", "r²SCAN": 0.16, "HSE06": 0.28, "DD-PBE0": 0.27, "HISS": 0.22, "HSE06, relaxed": 0.28}], "agreement": {"margin": 0.1, "all methods": {"on_each_member's_sign": {"agree": 5, "disagree": 0, "too_close_to_tell": 1}, "on_each_pair's_order": {"agree": 0, "disagree": 0, "too_close_to_tell": 15}}, "HSE06 against r²SCAN": {"on_each_member's_sign": {"agree": 5, "disagree": 0, "too_close_to_tell": 1}, "on_each_pair's_order": {"agree": 0, "disagree": 0, "too_close_to_tell": 15}, "mean_difference": 0.107, "mean_absolute_difference_as_percent_of_the_mean_size": 81.0, "mean_absolute_difference_in_changes_between_members_as_percent_of_their_mean_size": null}, "DD-PBE0 against r²SCAN": {"on_each_member's_sign": {"agree": 5, "disagree": 0, "too_close_to_tell": 1}, "on_each_pair's_order": {"agree": 0, "disagree": 0, "too_close_to_tell": 15}, "mean_difference": 0.0933, "mean_absolute_difference_as_percent_of_the_mean_size": 70.9, "mean_absolute_difference_in_changes_between_members_as_percent_of_their_mean_size": null}, "HISS against r²SCAN": {"on_each_member's_sign": {"agree": 5, "disagree": 0, "too_close_to_tell": 1}, "on_each_pair's_order": {"agree": 0, "disagree": 0, "too_close_to_tell": 15}, "mean_difference": 0.0467, "mean_absolute_difference_as_percent_of_the_mean_size": 35.4, "mean_absolute_difference_in_changes_between_members_as_percent_of_their_mean_size": null}, "HSE06, relaxed against r²SCAN": {"on_each_member's_sign": {"agree": 5, "disagree": 0, "too_close_to_tell": 1}, "on_each_pair's_order": {"agree": 0, "disagree": 0, "too_close_to_tell": 15}, "mean_difference": 0.108, "mean_absolute_difference_as_percent_of_the_mean_size": 82.3, "mean_absolute_difference_in_changes_between_members_as_percent_of_their_mean_size": null}}}, {"quantity": "the mean over sites of the barrier of the lowest hop found at charge 0 (from H₂ to one H on metal and a hydroxyl), in eV", "methods_and_checks": ["Plane-wave PAW DFT, in periodic amorphous cells of about 72 metal atoms that a learned potential quenched and r²SCAN relaxed. r²SCAN found the structures, and the hybrids are single points there. DD-PBE0 has 1/ε∞ of exact exchange, and HISS is a double range-separated hybrid. \"HSE06, relaxed\" is no single point, but has each structure converged again in HSE06. At each charge DFT relaxed starting structures about the site, and for a full shell that stayed there a learned potential proposed more. The lowest form at the site was taken, which needn't be the lowest in the cell. Where hops were searched, it then settled, step by step, into any lower minimum that it reaches with its electrons kept, either over less than 0.2 eV or, if that minimum is no hop away, by a way no higher than its lowest hop. Values are for the settled form unless they say otherwise. Only intact H₂ was searched, and a split pair may lie lower. Its turning is treated as a harmonic vibration, which is crude in a wide void. A hop moves an O or H by over 1.5 Å to another site, or changes what an H is bonded to. It keeps any trapped electrons at every minimum and saddle on its way, and in r²SCAN has a barrier back of at least 0.15 eV. Its barrier is r²SCAN's highest saddle over the start, with no zero-point energy or correction for images. Where it has several, those within 0.1 eV of that one were tested too, and some lower ones, as where its prefactor is large. Its rate adds the waiting time over any of them that lengthens the wait by a quarter or more in some method. An untested one may still be the slowest. A rate is along that one way, and counts no time in any minimum but the start. A hop's end may fall further. A single hop may be undone, so these aren't the activation energies of diffusion. A hop is a site's lowest of its sort in r²SCAN, even where the defect would sooner ionise. A site has no value where none of that sort was converged, and may have none where its search suggests a lower one, so those that have one needn't be typical. Nor has it one in a method in which the hop is shallow, with a filled level at its start or a counted saddle over the conduction edge or within 0.3 eV of it. Two sites of a cell that give the same values, as where they lead to one form, count once. The methods share their sites, so they can agree on a difference that is only the sites' scatter, and the margin is only about one standard error of a difference. Against the RPA at the same structures, 36 barriers of defects with H were on average 12% lower in r²SCAN, and 7 to 8% in HSE06 and DD-PBE0, while HISS's scattered by 12%. For 24 of bare vacancies, the root mean square difference was 5% in HSE06 and DD-PBE0, 10% in r²SCAN and 14% in HISS. Converged again in cells eight times as large, in r²SCAN at the lower cutoff, 61 barriers moved by 0.10 eV (root mean square; 12% of their mean), and most where the defect rearranges the film widely. Nine more had saddles whose filled level lay over r²SCAN's conduction edge or within 0.3 eV of it, and at least four of those ionised. Even with their electrons kept at the defect, the nine fell by 25% on average (17% in HSE06 at those structures), and two by over 75%. We found no measured barrier or rate that is known to be this defect's, so these values are unchecked. Models of films' anneals and transistors' drift that were built on like calculations have missed their tests against measurements."], "members": [{"member": "In:Ga:Zn = 0:1:1, cooled at 10 K/ps", "note": "Over 8 of 8 sites, with a standard error of about 0.13.", "r²SCAN": 0.63, "HSE06": 0.65, "DD-PBE0": 0.68, "HISS": 0.75, "HSE06, relaxed": 0.65}, {"member": "In:Ga:Zn = 1:1:1, cooled at 10 K/ps", "note": "Over 8 of 8 sites, with a standard error of about 0.05.", "r²SCAN": 0.51, "HSE06": 0.5, "DD-PBE0": 0.52, "HISS": 0.58, "HSE06, relaxed": 0.5}, {"member": "In:Ga:Zn = 2:1:1, cooled at 10 K/ps", "note": "Over 7 of 8 sites, with a standard error of about 0.07.", "r²SCAN": 0.5, "HSE06": 0.53, "DD-PBE0": 0.55, "HISS": 0.66, "HSE06, relaxed": 0.53}, {"member": "In:Ga:Zn = 3:1:1, cooled at 10 K/ps", "note": "Over 8 of 8 sites, with a standard error of about 0.07.", "r²SCAN": 0.52, "HSE06": 0.56, "DD-PBE0": 0.57, "HISS": 0.68, "HSE06, relaxed": 0.56}, {"member": "In:Ga:Zn = 4:1:1, cooled at 10 K/ps", "note": "Over 5 of 7 sites, with a standard error of about 0.10.", "r²SCAN": 0.47, "HSE06": 0.48, "DD-PBE0": 0.49, "HISS": 0.57, "HSE06, relaxed": 0.48}, {"member": "In:Ga:Zn = 10:1:1, cooled at 30 K/ps", "note": "Over 5 of 7 sites, with a standard error of about 0.08.", "r²SCAN": 0.39, "HSE06": 0.43, "DD-PBE0": 0.43, "HISS": 0.54, "HSE06, relaxed": 0.42}], "agreement": {"margin": 0.19, "all methods": {"on_each_member's_sign": {"agree": 6, "disagree": 0}, "on_each_pair's_order": {"agree": 1, "disagree": 0, "too_close_to_tell": 14}}, "HSE06 against r²SCAN": {"on_each_member's_sign": {"agree": 6, "disagree": 0}, "on_each_pair's_order": {"agree": 1, "disagree": 0, "too_close_to_tell": 14}, "mean_difference": 0.0217, "mean_absolute_difference_as_percent_of_the_mean_size": 5.0, "mean_absolute_difference_in_changes_between_members_as_percent_of_their_mean_size": null}, "DD-PBE0 against r²SCAN": {"on_each_member's_sign": {"agree": 6, "disagree": 0}, "on_each_pair's_order": {"agree": 1, "disagree": 0, "too_close_to_tell": 14}, "mean_difference": 0.0367, "mean_absolute_difference_as_percent_of_the_mean_size": 7.3, "mean_absolute_difference_in_changes_between_members_as_percent_of_their_mean_size": null}, "HISS against r²SCAN": {"on_each_member's_sign": {"agree": 6, "disagree": 0}, "on_each_pair's_order": {"agree": 1, "disagree": 0, "too_close_to_tell": 14}, "mean_difference": 0.127, "mean_absolute_difference_as_percent_of_the_mean_size": 25.2, "mean_absolute_difference_in_changes_between_members_as_percent_of_their_mean_size": null}, "HSE06, relaxed against r²SCAN": {"on_each_member's_sign": {"agree": 6, "disagree": 0}, "on_each_pair's_order": {"agree": 1, "disagree": 0, "too_close_to_tell": 14}, "mean_difference": 0.02, "mean_absolute_difference_as_percent_of_the_mean_size": 4.6, "mean_absolute_difference_in_changes_between_members_as_percent_of_their_mean_size": null}}}, {"quantity": "the mean over sites of log10 of the rate per second of the lowest hop found at charge 0 (from H₂ to one H on metal and a hydroxyl), at 400 °C", "methods_and_checks": ["Plane-wave PAW DFT, in periodic amorphous cells of about 72 metal atoms that a learned potential quenched and r²SCAN relaxed. r²SCAN found the structures, and the hybrids are single points there. DD-PBE0 has 1/ε∞ of exact exchange, and HISS is a double range-separated hybrid. \"HSE06, relaxed\" is no single point, but has each structure converged again in HSE06. At each charge DFT relaxed starting structures about the site, and for a full shell that stayed there a learned potential proposed more. The lowest form at the site was taken, which needn't be the lowest in the cell. Where hops were searched, it then settled, step by step, into any lower minimum that it reaches with its electrons kept, either over less than 0.2 eV or, if that minimum is no hop away, by a way no higher than its lowest hop. Values are for the settled form unless they say otherwise. Only intact H₂ was searched, and a split pair may lie lower. Its turning is treated as a harmonic vibration, which is crude in a wide void. A hop moves an O or H by over 1.5 Å to another site, or changes what an H is bonded to. It keeps any trapped electrons at every minimum and saddle on its way, and in r²SCAN has a barrier back of at least 0.15 eV. Its barrier is r²SCAN's highest saddle over the start, with no zero-point energy or correction for images. Where it has several, those within 0.1 eV of that one were tested too, and some lower ones, as where its prefactor is large. Its rate adds the waiting time over any of them that lengthens the wait by a quarter or more in some method. An untested one may still be the slowest. A rate is along that one way, and counts no time in any minimum but the start. A hop's end may fall further. A single hop may be undone, so these aren't the activation energies of diffusion. A hop is a site's lowest of its sort in r²SCAN, even where the defect would sooner ionise. A site has no value where none of that sort was converged, and may have none where its search suggests a lower one, so those that have one needn't be typical. Nor has it one in a method in which the hop is shallow, with a filled level at its start or a counted saddle over the conduction edge or within 0.3 eV of it. Rates are from harmonic transition-state theory with quantum modes and no thermal expansion, times Skodje and Truhlar's tunnelling factor for a parabolic barrier. A prefactor is one saddle's rate divided by exp(−barrier/kT), so it includes the zero-point energy, which the barrier leaves out. Every method's rate has r²SCAN's prefactor, in which any other mode within 15 cm⁻¹ of zero counts as 15. Two sites of a cell that give the same values, as where they lead to one form, count once. The methods share their sites, so they can agree on a difference that is only the sites' scatter, and the margin is only about one standard error of a difference. Against the RPA at the same structures, 36 barriers of defects with H were on average 12% lower in r²SCAN, and 7 to 8% in HSE06 and DD-PBE0, while HISS's scattered by 12%. For 24 of bare vacancies, the root mean square difference was 5% in HSE06 and DD-PBE0, 10% in r²SCAN and 14% in HISS. Converged again in cells eight times as large, in r²SCAN at the lower cutoff, 61 barriers moved by 0.10 eV (root mean square; 12% of their mean), and most where the defect rearranges the film widely. Nine more had saddles whose filled level lay over r²SCAN's conduction edge or within 0.3 eV of it, and at least four of those ionised. Even with their electrons kept at the defect, the nine fell by 25% on average (17% in HSE06 at those structures), and two by over 75%. We found no measured barrier or rate that is known to be this defect's, so these values are unchecked. Models of films' anneals and transistors' drift that were built on like calculations have missed their tests against measurements."], "members": [{"member": "In:Ga:Zn = 0:1:1, cooled at 10 K/ps", "note": "Over 8 of 8 sites, with a standard error of about 0.88.", "r²SCAN": 7.3, "HSE06": 7.2, "DD-PBE0": 7.0, "HISS": 6.4, "HSE06, relaxed": 7.2}, {"member": "In:Ga:Zn = 1:1:1, cooled at 10 K/ps", "note": "Over 8 of 8 sites, with a standard error of about 0.47.", "r²SCAN": 8.7, "HSE06": 8.7, "DD-PBE0": 8.7, "HISS": 8.2, "HSE06, relaxed": 8.7}, {"member": "In:Ga:Zn = 2:1:1, cooled at 10 K/ps", "note": "Over 7 of 8 sites, with a standard error of about 0.65.", "r²SCAN": 8.8, "HSE06": 8.6, "DD-PBE0": 8.5, "HISS": 7.6, "HSE06, relaxed": 8.6}, {"member": "In:Ga:Zn = 3:1:1, cooled at 10 K/ps", "note": "Over 8 of 8 sites, with a standard error of about 0.48.", "r²SCAN": 8.7, "HSE06": 8.4, "DD-PBE0": 8.4, "HISS": 7.5, "HSE06, relaxed": 8.4}, {"member": "In:Ga:Zn = 4:1:1, cooled at 10 K/ps", "note": "Over 5 of 7 sites, with a standard error of about 0.49.", "r²SCAN": 9.0, "HSE06": 8.8, "DD-PBE0": 8.8, "HISS": 8.2, "HSE06, relaxed": 8.8}, {"member": "In:Ga:Zn = 10:1:1, cooled at 30 K/ps", "note": "Over 5 of 7 sites, with a standard error of about 0.40.", "r²SCAN": 9.6, "HSE06": 9.3, "DD-PBE0": 9.2, "HISS": 8.4, "HSE06, relaxed": 9.3}], "agreement": {"margin": 1.25, "all methods": {"on_each_member's_sign": {"agree": 6, "disagree": 0}, "on_each_pair's_order": {"agree": 3, "disagree": 0, "too_close_to_tell": 12}}, "HSE06 against r²SCAN": {"on_each_member's_sign": {"agree": 6, "disagree": 0}, "on_each_pair's_order": {"agree": 4, "disagree": 0, "too_close_to_tell": 11}, "mean_difference": -0.183, "mean_absolute_difference_as_percent_of_the_mean_size": 2.1, "mean_absolute_difference_in_changes_between_members_as_percent_of_their_mean_size": null}, "DD-PBE0 against r²SCAN": {"on_each_member's_sign": {"agree": 6, "disagree": 0}, "on_each_pair's_order": {"agree": 5, "disagree": 0, "too_close_to_tell": 10}, "mean_difference": -0.25, "mean_absolute_difference_as_percent_of_the_mean_size": 2.9, "mean_absolute_difference_in_changes_between_members_as_percent_of_their_mean_size": null}, "HISS against r²SCAN": {"on_each_member's_sign": {"agree": 6, "disagree": 0}, "on_each_pair's_order": {"agree": 3, "disagree": 0, "too_close_to_tell": 12}, "mean_difference": -0.967, "mean_absolute_difference_as_percent_of_the_mean_size": 11.1, "mean_absolute_difference_in_changes_between_members_as_percent_of_their_mean_size": null}, "HSE06, relaxed against r²SCAN": {"on_each_member's_sign": {"agree": 6, "disagree": 0}, "on_each_pair's_order": {"agree": 4, "disagree": 0, "too_close_to_tell": 11}, "mean_difference": -0.183, "mean_absolute_difference_as_percent_of_the_mean_size": 2.1, "mean_absolute_difference_in_changes_between_members_as_percent_of_their_mean_size": null}}}, {"quantity": "the mean over sites of the barrier of the lowest hop found at charge 0 (H₂ moves to another place), in eV", "methods_and_checks": ["Plane-wave PAW DFT, in periodic amorphous cells of about 72 metal atoms that a learned potential quenched and r²SCAN relaxed. r²SCAN found the structures, and the hybrids are single points there. DD-PBE0 has 1/ε∞ of exact exchange, and HISS is a double range-separated hybrid. \"HSE06, relaxed\" is no single point, but has each structure converged again in HSE06. At each charge DFT relaxed starting structures about the site, and for a full shell that stayed there a learned potential proposed more. The lowest form at the site was taken, which needn't be the lowest in the cell. Where hops were searched, it then settled, step by step, into any lower minimum that it reaches with its electrons kept, either over less than 0.2 eV or, if that minimum is no hop away, by a way no higher than its lowest hop. Values are for the settled form unless they say otherwise. Only intact H₂ was searched, and a split pair may lie lower. Its turning is treated as a harmonic vibration, which is crude in a wide void. A hop moves an O or H by over 1.5 Å to another site, or changes what an H is bonded to. It keeps any trapped electrons at every minimum and saddle on its way, and in r²SCAN has a barrier back of at least 0.15 eV. Its barrier is r²SCAN's highest saddle over the start, with no zero-point energy or correction for images. Where it has several, those within 0.1 eV of that one were tested too, and some lower ones, as where its prefactor is large. Its rate adds the waiting time over any of them that lengthens the wait by a quarter or more in some method. An untested one may still be the slowest. A rate is along that one way, and counts no time in any minimum but the start. A hop's end may fall further. A single hop may be undone, so these aren't the activation energies of diffusion. A hop is a site's lowest of its sort in r²SCAN, even where the defect would sooner ionise. A site has no value where none of that sort was converged, and may have none where its search suggests a lower one, so those that have one needn't be typical. Nor has it one in a method in which the hop is shallow, with a filled level at its start or a counted saddle over the conduction edge or within 0.3 eV of it. Two sites of a cell that give the same values, as where they lead to one form, count once. The methods share their sites, so they can agree on a difference that is only the sites' scatter, and the margin is only about one standard error of a difference. Against the RPA at the same structures, 36 barriers of defects with H were on average 12% lower in r²SCAN, and 7 to 8% in HSE06 and DD-PBE0, while HISS's scattered by 12%. For 24 of bare vacancies, the root mean square difference was 5% in HSE06 and DD-PBE0, 10% in r²SCAN and 14% in HISS. Converged again in cells eight times as large, in r²SCAN at the lower cutoff, 61 barriers moved by 0.10 eV (root mean square; 12% of their mean), and most where the defect rearranges the film widely. Nine more had saddles whose filled level lay over r²SCAN's conduction edge or within 0.3 eV of it, and at least four of those ionised. Even with their electrons kept at the defect, the nine fell by 25% on average (17% in HSE06 at those structures), and two by over 75%. We found no measured barrier or rate that is known to be this defect's, so these values are unchecked. Models of films' anneals and transistors' drift that were built on like calculations have missed their tests against measurements."], "members": [{"member": "In:Ga:Zn = 0:1:1, cooled at 10 K/ps", "note": "Over 8 of 8 sites, with a standard error of about 0.15.", "r²SCAN": 0.76, "HSE06": 0.75, "DD-PBE0": 0.75, "HISS": 0.77, "HSE06, relaxed": 0.75}, {"member": "In:Ga:Zn = 1:1:1, cooled at 10 K/ps", "note": "Over 8 of 8 sites, with a standard error of about 0.16.", "r²SCAN": 0.91, "HSE06": 0.91, "DD-PBE0": 0.91, "HISS": 0.94, "HSE06, relaxed": 0.91}, {"member": "In:Ga:Zn = 2:1:1, cooled at 10 K/ps", "note": "Over 6 of 8 sites, with a standard error of about 0.13.", "r²SCAN": 0.96, "HSE06": 0.97, "DD-PBE0": 0.97, "HISS": 1.01, "HSE06, relaxed": 0.97}, {"member": "In:Ga:Zn = 3:1:1, cooled at 10 K/ps", "note": "Over 7 of 8 sites, with a standard error of about 0.21.", "r²SCAN": 1.05, "HSE06": 1.01, "DD-PBE0": 1.0, "HISS": 0.98, "HSE06, relaxed": 1.01}, {"member": "In:Ga:Zn = 4:1:1, cooled at 10 K/ps", "note": "Over 4 of 7 sites, with a standard error of about 0.34.", "r²SCAN": 1.0, "HSE06": 0.95, "DD-PBE0": 0.94, "HISS": 0.89, "HSE06, relaxed": 0.94}, {"member": "In:Ga:Zn = 10:1:1, cooled at 30 K/ps", "note": "Over 5 of 7 sites, with a standard error of about 0.10.", "r²SCAN": 1.08, "HSE06": 1.03, "DD-PBE0": 1.03, "HISS": 1.0, "HSE06, relaxed": 1.03}], "agreement": {"margin": 0.48, "all methods": {"on_each_member's_sign": {"agree": 6, "disagree": 0}, "on_each_pair's_order": {"agree": 0, "disagree": 0, "too_close_to_tell": 15}}, "HSE06 against r²SCAN": {"on_each_member's_sign": {"agree": 6, "disagree": 0}, "on_each_pair's_order": {"agree": 0, "disagree": 0, "too_close_to_tell": 15}, "mean_difference": -0.0233, "mean_absolute_difference_as_percent_of_the_mean_size": 2.8, "mean_absolute_difference_in_changes_between_members_as_percent_of_their_mean_size": null}, "DD-PBE0 against r²SCAN": {"on_each_member's_sign": {"agree": 6, "disagree": 0}, "on_each_pair's_order": {"agree": 0, "disagree": 0, "too_close_to_tell": 15}, "mean_difference": -0.0267, "mean_absolute_difference_as_percent_of_the_mean_size": 3.1, "mean_absolute_difference_in_changes_between_members_as_percent_of_their_mean_size": null}, "HISS against r²SCAN": {"on_each_member's_sign": {"agree": 6, "disagree": 0}, "on_each_pair's_order": {"agree": 0, "disagree": 0, "too_close_to_tell": 15}, "mean_difference": -0.0283, "mean_absolute_difference_as_percent_of_the_mean_size": 6.1, "mean_absolute_difference_in_changes_between_members_as_percent_of_their_mean_size": null}, "HSE06, relaxed against r²SCAN": {"on_each_member's_sign": {"agree": 6, "disagree": 0}, "on_each_pair's_order": {"agree": 0, "disagree": 0, "too_close_to_tell": 15}, "mean_difference": -0.025, "mean_absolute_difference_as_percent_of_the_mean_size": 3.0, "mean_absolute_difference_in_changes_between_members_as_percent_of_their_mean_size": null}}}, {"quantity": "the mean over sites of log10 of the rate per second of the lowest hop found at charge 0 (H₂ moves to another place), at 400 °C", "methods_and_checks": ["Plane-wave PAW DFT, in periodic amorphous cells of about 72 metal atoms that a learned potential quenched and r²SCAN relaxed. r²SCAN found the structures, and the hybrids are single points there. DD-PBE0 has 1/ε∞ of exact exchange, and HISS is a double range-separated hybrid. \"HSE06, relaxed\" is no single point, but has each structure converged again in HSE06. At each charge DFT relaxed starting structures about the site, and for a full shell that stayed there a learned potential proposed more. The lowest form at the site was taken, which needn't be the lowest in the cell. Where hops were searched, it then settled, step by step, into any lower minimum that it reaches with its electrons kept, either over less than 0.2 eV or, if that minimum is no hop away, by a way no higher than its lowest hop. Values are for the settled form unless they say otherwise. Only intact H₂ was searched, and a split pair may lie lower. Its turning is treated as a harmonic vibration, which is crude in a wide void. A hop moves an O or H by over 1.5 Å to another site, or changes what an H is bonded to. It keeps any trapped electrons at every minimum and saddle on its way, and in r²SCAN has a barrier back of at least 0.15 eV. Its barrier is r²SCAN's highest saddle over the start, with no zero-point energy or correction for images. Where it has several, those within 0.1 eV of that one were tested too, and some lower ones, as where its prefactor is large. Its rate adds the waiting time over any of them that lengthens the wait by a quarter or more in some method. An untested one may still be the slowest. A rate is along that one way, and counts no time in any minimum but the start. A hop's end may fall further. A single hop may be undone, so these aren't the activation energies of diffusion. A hop is a site's lowest of its sort in r²SCAN, even where the defect would sooner ionise. A site has no value where none of that sort was converged, and may have none where its search suggests a lower one, so those that have one needn't be typical. Nor has it one in a method in which the hop is shallow, with a filled level at its start or a counted saddle over the conduction edge or within 0.3 eV of it. Rates are from harmonic transition-state theory with quantum modes and no thermal expansion, times Skodje and Truhlar's tunnelling factor for a parabolic barrier. A prefactor is one saddle's rate divided by exp(−barrier/kT), so it includes the zero-point energy, which the barrier leaves out. Every method's rate has r²SCAN's prefactor, in which any other mode within 15 cm⁻¹ of zero counts as 15. Two sites of a cell that give the same values, as where they lead to one form, count once. The methods share their sites, so they can agree on a difference that is only the sites' scatter, and the margin is only about one standard error of a difference. Against the RPA at the same structures, 36 barriers of defects with H were on average 12% lower in r²SCAN, and 7 to 8% in HSE06 and DD-PBE0, while HISS's scattered by 12%. For 24 of bare vacancies, the root mean square difference was 5% in HSE06 and DD-PBE0, 10% in r²SCAN and 14% in HISS. Converged again in cells eight times as large, in r²SCAN at the lower cutoff, 61 barriers moved by 0.10 eV (root mean square; 12% of their mean), and most where the defect rearranges the film widely. Nine more had saddles whose filled level lay over r²SCAN's conduction edge or within 0.3 eV of it, and at least four of those ionised. Even with their electrons kept at the defect, the nine fell by 25% on average (17% in HSE06 at those structures), and two by over 75%. We found no measured barrier or rate that is known to be this defect's, so these values are unchecked. Models of films' anneals and transistors' drift that were built on like calculations have missed their tests against measurements."], "members": [{"member": "In:Ga:Zn = 0:1:1, cooled at 10 K/ps", "note": "Over 8 of 8 sites, with a standard error of about 1.34.", "r²SCAN": 6.2, "HSE06": 6.3, "DD-PBE0": 6.3, "HISS": 6.1, "HSE06, relaxed": 6.3}, {"member": "In:Ga:Zn = 1:1:1, cooled at 10 K/ps", "note": "Over 8 of 8 sites, with a standard error of about 1.25.", "r²SCAN": 5.5, "HSE06": 5.5, "DD-PBE0": 5.5, "HISS": 5.3, "HSE06, relaxed": 5.5}, {"member": "In:Ga:Zn = 2:1:1, cooled at 10 K/ps", "note": "Over 6 of 8 sites, with a standard error of about 1.00.", "r²SCAN": 5.3, "HSE06": 5.2, "DD-PBE0": 5.2, "HISS": 4.9, "HSE06, relaxed": 5.3}, {"member": "In:Ga:Zn = 3:1:1, cooled at 10 K/ps", "note": "Over 7 of 8 sites, with a standard error of about 1.90.", "r²SCAN": 4.1, "HSE06": 4.4, "DD-PBE0": 4.4, "HISS": 4.6, "HSE06, relaxed": 4.4}, {"member": "In:Ga:Zn = 4:1:1, cooled at 10 K/ps", "note": "Over 4 of 7 sites, with a standard error of about 2.75.", "r²SCAN": 4.4, "HSE06": 4.8, "DD-PBE0": 4.8, "HISS": 5.2, "HSE06, relaxed": 4.8}, {"member": "In:Ga:Zn = 10:1:1, cooled at 30 K/ps", "note": "Over 5 of 7 sites, with a standard error of about 0.89.", "r²SCAN": 4.0, "HSE06": 4.4, "DD-PBE0": 4.4, "HISS": 4.6, "HSE06, relaxed": 4.4}], "agreement": {"margin": 3.89, "all methods": {"on_each_member's_sign": {"agree": 6, "disagree": 0}, "on_each_pair's_order": {"agree": 0, "disagree": 0, "too_close_to_tell": 15}}, "HSE06 against r²SCAN": {"on_each_member's_sign": {"agree": 6, "disagree": 0}, "on_each_pair's_order": {"agree": 0, "disagree": 0, "too_close_to_tell": 15}, "mean_difference": 0.183, "mean_absolute_difference_as_percent_of_the_mean_size": 4.4, "mean_absolute_difference_in_changes_between_members_as_percent_of_their_mean_size": null}, "DD-PBE0 against r²SCAN": {"on_each_member's_sign": {"agree": 6, "disagree": 0}, "on_each_pair's_order": {"agree": 0, "disagree": 0, "too_close_to_tell": 15}, "mean_difference": 0.183, "mean_absolute_difference_as_percent_of_the_mean_size": 4.4, "mean_absolute_difference_in_changes_between_members_as_percent_of_their_mean_size": null}, "HISS against r²SCAN": {"on_each_member's_sign": {"agree": 6, "disagree": 0}, "on_each_pair's_order": {"agree": 0, "disagree": 0, "too_close_to_tell": 15}, "mean_difference": 0.2, "mean_absolute_difference_as_percent_of_the_mean_size": 8.8, "mean_absolute_difference_in_changes_between_members_as_percent_of_their_mean_size": null}, "HSE06, relaxed against r²SCAN": {"on_each_member's_sign": {"agree": 6, "disagree": 0}, "on_each_pair's_order": {"agree": 0, "disagree": 0, "too_close_to_tell": 15}, "mean_difference": 0.2, "mean_absolute_difference_as_percent_of_the_mean_size": 4.1, "mean_absolute_difference_in_changes_between_members_as_percent_of_their_mean_size": null}}}]}